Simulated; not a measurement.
{"step": "SiH4* → SiH3* + H*", "face": "NiSi₂(111)", "about": "Part of a network of reactions for the thermal atomic layer deposition of NiSi2 on itself. The slab was cut from the crystal at rev-vdW-DF2's lattice (a = 5.437 Å), and is 10.9 Å thick, with its lowest 50% of atoms held and Si outermost. In rev-vdW-DF2 it had the lowest surface energy of 18 endings of 9 low-index faces that aren't polar, each in its smallest cell, at chemical potentials midway between those of the film's equilibria with its two neighbouring solids. In rev-vdW-DF2's tests of this slab with Cl, CO and an adatom, a finer k-mesh than the energies' moved an energy of adsorption by up to 0.02 eV (2.5%), a wider cell (where the site was the same) by 0.009 eV (1.1%), and more held layers by 0.01 eV (1.2%), where the percentages are of those energies' mean size.", "method": "Plane-wave PAW DFT in our DFT code. rev-vdW-DF2 made the structures and vibrations, from starts that learned potentials proposed, and r²SCAN+rVV10, optB88-vdW and RPBE are single points on those structures. optB88-vdW is close kin to rev-vdW-DF2, so their agreement shows little, and RPBE has no dispersion, so it binds large fragments too weakly. A star marks what is adsorbed. Each fragment is alone in its cell on a clean face, where a film that grows is crowded and rough. Energies are electronic, with no zero-point energy unless they say so. The slab is Ni36Si72, with its lowest 54 atoms held, in a cell of 1.15 nm² by 27.5 Å, with a dipole correction. Its k-mesh is 2×2 shifted for structures and 3×3 shifted for energies, which are extrapolated from a Gaussian smearing of 0.2 eV. Each energy had a search for lower electronic states. rev-vdW-DF2's also tested for a magnet, and the other methods have spin only where it found one. Wavenumbers are with the slab held still, so by the reduced mass the stretch of a bond to one of its atoms is too low, by up to about half where that atom is much the lighter. Reactants and products are each at their lowest found, and apart, from runs that aren't among those timed here. For a metal complex that any cycle doses, a whole silane, H2, O2, O3 and N2O, that is only among the forms in which it lands from the gas. Free molecules and solids were relaxed in rev-vdW-DF2 too, in cells and meshes of their own, and each method has one cutoff for them and the slab. Atoms count as bonded within 1.22 times the sum of their covalent radii plus 0.1 Å, and hollows of different stacking aren't told apart.", "search": "The learned potential PET-MAD began 18 scans and 40 guesses with the bonds half made, and refined the lowest, which it also tried at 24 other places. Another learned potential climbed from 32 copies of the lowest tops. DFT tried 2 of the lowest paths, and a lower one may exist. Moves between sites and conformers are taken to be faster than the step. One calculator jumped between all these structures, which is the likely cause of any warning on its trajectory's energy.", "known_errors": ["Against 15 barriers of small molecules on Ru, Rh, Ir and NiAl, derived from measurements (three are those of functionals that match molecular beams, one of them RPBE), the mean absolute error was 0.41 eV (46% of the mean size) in rev-vdW-DF2, 0.50 (55%) in r²SCAN+rVV10, 0.35 (39%) in optB88-vdW and 0.16 (18%) in RPBE. On average rev-vdW-DF2 put the 7 from the gas 0.56 eV (77%) too low, the 5 splittings on the surface 0.29 eV (31%) too low and the 3 recombinations 0.28 eV (22%) too high. In rev-vdW-DF2, 29 differences between them of over 0.2 eV (0.87 on average) were 58% off, and 86% had the right sign. So rev-vdW-DF2 missed our pass mark (0.2 eV and 25%, with differences under 50% off and 85% right in sign). RPBE met it. Trends between faces are barely tested. No measured case had a halogen, a precursor or a large ligand, or was on Mo or a silicide.", "A random 162 steps were searched again on PET-MAD alone, about three times as hard and from another seed. In rev-vdW-DF2 its top was over 0.1 eV lower (about 14% of a typical barrier) in 24, and that much higher in 11. Only 10 of the lower ones were converged saddles that lead to the products, and those were at most 0.5 eV lower.", "As a test of the program alone, VASP made r²SCAN+rVV10 single points on the same structures for 1099 steps of smaller fragments without spin. Its barriers differed from our DFT code's by a mean 0.004 eV (0.6% of their mean size), and by at most 0.03."], "outcome": "The top is a saddle that was converged on DFT's forces, with a negative curvature along its mode. DFT relaxations from its two sides gave the structures before and after it. Those could stop at 0.05 eV/Å, so either may be a shelf and no true minimum.", "top_above_the_reactants_eV": {"rev-vdW-DF2": 0.81, "r²SCAN+rVV10": 0.76, "optB88-vdW": 0.89, "RPBE": 0.96, "range": "0.20 eV, 23% of their mean size (0.13 eV without RPBE)"}, "top_above_the_free_molecule_eV": {"rev-vdW-DF2": 0.61, "r²SCAN+rVV10": 0.56, "optB88-vdW": 0.63, "RPBE": 1.05, "range": "0.49 eV, 69% of their mean size (0.07 eV without RPBE)", "signs": "agree"}, "reaction_energy_eV": {"rev-vdW-DF2": -0.73, "r²SCAN+rVV10": -0.96, "optB88-vdW": -0.71, "RPBE": -0.6, "range": "0.36 eV, 48% of their mean size (0.25 eV without RPBE)", "signs": "agree"}, "rates": {"about": "By transition-state theory, at kT/h over the highest in free energy of the top and the two sides, with no tunnelling, diffusion or count of equivalent paths. Where two fragments meet, a constant is per site, and is to be multiplied by both coverages. The adsorbate's atoms vibrate harmonically on a rigid slab, with imaginary modes and those under 50 cm⁻¹ raised to that, which understates the entropy of what is loosely bound.", "°C": [200, 300, 400], "forward": {"rev-vdW-DF2_zero_point_change_to_the_top_eV": -0.07, "rev-vdW-DF2_prefactor_over_the_top_at_300_°C_per_s": "4.6e+11", "log10_rate_constant_per_s": {"rev-vdW-DF2": [3.7, 5.1, 6.1], "r²SCAN+rVV10": [4.3, 5.6, 6.5], "optB88-vdW": [2.9, 4.5, 5.5], "RPBE": [2.2, 3.8, 5.0], "range": [2.1, 1.8, 1.5], "range_without_RPBE": [1.4, 1.1, 1.0]}}, "backward": {"rev-vdW-DF2_zero_point_change_to_the_top_eV": -0.06, "rev-vdW-DF2_prefactor_over_the_top_at_300_°C_per_s": "8.2e+12", "log10_rate_constant_per_s": {"rev-vdW-DF2": [-2.9, -0.1, 1.9], "r²SCAN+rVV10": [-4.9, -1.8, 0.4], "optB88-vdW": [-3.5, -0.6, 1.4], "RPBE": [-3.1, -0.3, 1.7], "range": [2.0, 1.7, 1.5], "range_without_RPBE": [2.0, 1.7, 1.5]}}, "from_the_gas": {"about": "Of an ideal gas that is trapped at every collision, and then either leaves or takes this step, on 15 sites a nm².", "collisions_per_site_and_s_at_10_Pa": [14000.0, 13000.0, 12000.0], "log10_chance_per_collision": {"rev-vdW-DF2": [-8.2, -7.0, -6.1], "r²SCAN+rVV10": [-7.7, -6.6, -5.8], "optB88-vdW": [-8.5, -7.2, -6.3], "RPBE": [-13.0, -11.0, -9.5], "range": [5.3, 4.4, 3.7], "range_without_RPBE": [0.8, 0.6, 0.5]}}}, "in_rev-vdW-DF2": {"apart": {"SiH4*": "no bond to the slab", "H*": "H to 1 Si", "SiH3*": "Si to 1 Si"}, "along_the_path": {"before": {"eV_against_the_top_on_the_structures_mesh": -0.77, "parting_Si1–H2_Å": 1.49, "bonded": "no bond to the slab"}, "top": {"eV_against_the_top_on_the_structures_mesh": 0.0, "parting_Si1–H2_Å": 1.74, "bonded": "Si to 1 Si; H to 1 Si"}, "after": {"eV_against_the_top_on_the_structures_mesh": -0.79, "parting_Si1–H2_Å": 2.73, "bonded": "Si to 1 Si; H to 1 Ni and 1 Si"}}, "at_the_top": {"bonds_to_the_slab_Å": {"Si1–Si(s)": [2.55], "H2–Si(s)": [1.67]}, "own_bonds_Å": {"Si1–H2": 1.74, "Si1–H3": 1.49, "Si1–H4": 1.5, "Si1–H5": 1.49}, "bader_charge_e": -0.21, "bader_charges_e": {"Si1": 2.36, "H2": -0.68, "H3": -0.63, "H4": -0.62, "H5": -0.63}, "work_function_eV": {"clean": 4.74, "with_it": 4.41}, "largest_move_of_a_slab_atom_Å": 0.09, "wavenumbers_cm-1": "566i 34 39 170 299 352 642 674 791 873 907 1370 2114 2152 2170", "structure_Å": "Si1 0.00 0.00 2.46; H2 1.10 0.59 1.23; H3 1.07 -0.78 3.14; H4 -1.28 -0.77 2.46; H5 -0.19 1.35 3.06; Si(s) 0.21 0.06 -0.08"}}, "notes": ["SiH4* is taken as it lands from the gas, with no full bond from its Si to the slab. A form with one may be much lower, and may be the one in which it lands on another face."], "run_times": ["a search for a fragment's poses with the learned potential PET-MAD (113 atoms): 165 s on 16 vCPUs (AMD EPYC).", "a search for a step's saddles with the learned potential PET-MAD (113 atoms): 3,031 s on 16 vCPUs (AMD EPYC).", "rev-vdW-DF2 search for a saddle and its ends in our DFT code, with the learned potential PET-MAD choosing the steps (113 atoms): 866 s on 16 vCPUs (AMD EPYC).", "rev-vdW-DF2 relaxation of a slab in our DFT code (108 atoms): 33 s on 16 vCPUs (AMD EPYC).", "rev-vdW-DF2 single point on a slab in our DFT code, with a search for lower electronic states, 3 runs (108 to 113 atoms): 26 to 360 s each on 16 vCPUs (AMD EPYC).", "r²SCAN+rVV10 single point on a slab in our DFT code, with a search for lower electronic states, 2 runs (108 to 113 atoms): 128 to 217 s each on 16 vCPUs (AMD EPYC).", "optB88-vdW single point on a slab in our DFT code, with a search for lower electronic states, 2 runs (108 to 113 atoms): 47 to 53 s each on 16 vCPUs (AMD EPYC).", "RPBE single point on a slab in our DFT code, with a search for lower electronic states, 2 runs (108 to 113 atoms): 45 to 69 s each on 16 vCPUs (AMD EPYC, Intel Xeon).", "searches for saddles and their ends with a learned potential, and not DFT (113 atoms): 21 s on one shared H100.", "rev-vdW-DF2 force constants of an adsorbate by finite differences in our DFT code (113 atoms): 652 s on 16 vCPUs (AMD EPYC)."]}